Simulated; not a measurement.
{"formula": "BaCu2GeS4", "space_group": "P3_121", "property": "relaxed structure and ground state", "method": {"name": "rev-vdW-DF2", "program": "VASP 6.6.1", "in_general": "The crystal is relaxed with density functional theory in VASP, a plane-wave PAW code, using rev-vdW-DF2, a nonlocal van der Waals functional, with spin. DFT starts from a learned potential's guess (PET-MAD or PET-OMat) where that lies near the starting structure, and from the starting structure too where the guess goes far. A few collinear magnetic orders are tried wherever a moment survives, and the relaxation keeps the starting symmetry unless such an order lowers it. All this is at 0 K, for perfectly ordered crystals, without zero-point energy, spin–orbit coupling or a Hubbard U. VASP gives the energies, forces and stresses, and our own optimiser moves the atoms and the cell, with the stress corrected for the finite cutoff."}, "values": {"volume_Å3_per_atom": 21.66, "density_g_per_cm3": 4.46, "formation_energy_eV_per_atom": -0.885, "band_gap_eV": 0.99, "least_direct_gap_eV": 0.99, "magnetic_order": "none"}, "structure": {"cell": {"a": 6.231, "c": 15.465}, "sites": [["Ba", "3a", 0.4351, 0, "1/3"], ["Cu", "6c", 0.0691, 0.4173, 0.4222], ["Ge", "3b", 0.2893, 0, "5/6"], ["S", "6c", 0.0434, 0.532, 0.0519], ["S", "6c", 0.0968, 0.7626, 0.4975]], "relaxed_in": "rev-vdW-DF2", "starting_structure": "a measured one from the Crystallography Open Database", "before_relaxation": {"space_group": "P3_1", "cell": {"a": 6.215, "c": 15.534}, "sites": [["Ba", "3a", 0, 0.4363, 0], ["Cu", "3a", 0.0746, 0.4109, 0.7561], ["Cu", "3a", 0.4083, 0.075, 0.9097], ["Ge", "3a", 0, 0.286, 0.4991], ["S", "3a", 0.0379, 0.5199, 0.3892], ["S", "3a", 0.0931, 0.7626, 0.8316], ["S", "3a", 0.3298, 0.2375, 0.5051], ["S", "3a", 0.5166, 0.037, 0.2816]]}}, "measured": ["Measured at an unlisted temperature, in space group P3_1: a = 6.215 Å and c = 15.534 Å (Zeitschrift für Naturforschung B 34, 386, 1979; COD 7221250). The relaxed volume is 0.1% larger. The relaxed crystal is more symmetric than the measured one: its cell's shape differs by strains of up to 0.5%, and its atoms are displaced by up to 0.09 Å."], "notes_on_the_results": {"notes": ["Relaxed BaCu₂GeS₄: space group P3_121, 24 atoms in the primitive cell, 21.66 Å³ per atom, 4.46 g/cm³", "The crystal began in space group P3_1 with 24 atoms in the primitive cell, and ended within 0.03 Å of this higher symmetry.", "Neighbours: Ba has 8 S at 3.16 to 3.25 Å. Cu has 4 S (2 at 2.32, 1 at 2.38 and 1 at 2.40 Å) [CuS₄, with angles of 96 to 132°]. Ge has 4 S at 2.26 Å [GeS₄ tetrahedron, angles 105 to 116°]. S1 has 1 Ge at 2.26 Å, 2 Cu at 2.32 and 2.40 Å and 2 Ba at 3.19 and 3.25 Å. S2 has 1 Ge at 2.26 Å, 2 Cu at 2.32 and 2.38 Å and 2 Ba at 3.16 and 3.18 Å. The shortest Ba–Cu distance is 3.46 Å, Cu–Ge 3.67 Å and Ba–Ge 3.99 Å.", "DFT ends in this structure both from the starting structure and from a learned potential's guess.", "Formation energy: −0.885 eV per atom, from bcc Ba (space group Im-3m), fcc Cu (space group Fm-3m), Ge (space group Fd-3m) and orthorhombic S₈ (space group Fddd).", "Magnetism: no moments survive from a start with parallel spins.", "Band gap (rev-vdW-DF2): 0.99 eV, direct, at Γ."], "on_the_method": {"caveats": ["It was published in P3₁, but has P3₁21 within 0.1 Å."]}}, "run_times": {"this_calculation": ["The learned potential PET-MAD, first guess at the structure, which DFT may not use (24 atoms): 11 s on 4 vCPUs (Intel Xeon).", "VASP, rev-vdW-DF2 single point, 2 runs (24 atoms, 9 k-points, spin-polarised, light settings): 65 to 74 s each on 32 vCPUs (AMD EPYC).", "The learned potential PET-OMat, finite-difference Hessian to precondition DFT's relaxation, 3 runs (24 atoms): 9 to 17 s each on 4 vCPUs (AMD EPYC), summing to 40 s.", "VASP, rev-vdW-DF2 relaxation, 3 runs (24 atoms): from 7.2 min (9 k-points, 6 steps) to 9.3 min (50 k-points, 5 steps) on 32 vCPUs, summing to 24 min.", "VASP, rev-vdW-DF2 single point with band energies (24 atoms, 50 k-points, bands at 74 k-points): 7.5 min on 32 vCPUs (AMD EPYC).", "Together these used 18 vCPU-hours."]}}